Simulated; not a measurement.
{"formula": "Na3Tl3MnBr8", "space_group": "R-3m", "property": "magnetic ordering temperature, exchange couplings and magnons", "method": {"name": "r²SCAN+U+rVV10 (U = 1.7 eV on Mn) fit to collinear orders' energies, with a classical Monte Carlo", "program": "The DFT code and UppASD 6.0.2", "known_error": "On oxides and fluorides with a U it was mostly too low, and came within a quarter of the measured ordering temperature for 7 of 9 in our first test but only 1 of 11 in a second, where it gave 0.1 to 2 times the measured one, and it was far too high for a ferromagnetic iodide."}, "notes": ["These values belong to the calculated collinear order, which may well not be the real one, and another order would have others.", "The couplings are from the energies of collinear orders, with the relaxed crystal held. 6 runs were made, in cells of up to 30 atoms. The k-meshes have 12 to 16 points.", "The model leaves out anisotropy, which can hold a collinear order against a small gain.", "The Curie–Weiss temperature is much rougher than an ordering temperature, and can have the wrong sign where couplings compete.", "A coupling's neighbours are the number of such pairs that an atom of its first site has, on average.", "With the same couplings, quantum spins S would have mean-field and Curie–Weiss temperatures (S + 1)/S times as large as these classical ones.", "With a U the couplings and magnons may still be too strong. Classical spins order too low, which can hide that in the temperature.", "The values leave out spin–orbit coupling.", "The remaining notes are on the crystal's structure and ground state.", "In our tests on five chlorides and bromides, the gap in r²SCAN with a U was up to 1.5 eV too narrow.", "With spin–orbit coupling a gap in r²SCAN+U+rVV10 is usually too narrow, so it needn't be nearer the real one than the gap without.", "r²SCAN+U+rVV10 can choose the wrong magnetic order, or give one to a crystal that really has none."], "caution": "Some of these results are doubtful; see the notes after them.", "structure": {"cell": {"a": 8.428, "c": 23.034}, "sites": [["Na", "9d", 0.5, 0, 0.5], ["Tl", "9e", 0.5, 0, 0], ["Mn", "3b", 0, 0, 0.5], ["Br", "6c", 0, 0, 0.2378], ["Br", "18h", 0.1547, 0.8453, 0.5668]], "relaxed_in": "r²SCAN+U+rVV10 (U = 1.7 eV on Mn)", "starting_structure": "a calculated one from the Alexandria database"}, "values": {"neel_temperature_K": null, "mean_field_temperature_K": null, "curie_weiss_temperature_K": -2.5, "model_keeps_the_order": false, "magnon_bandwidth_meV": null, "mean_spins_with_what_they_induce_μB": {"Mn": 5.0}, "chief_couplings": [{"pair": "Mn–Mn", "distance_Å": 8.43, "neighbours": 6, "spins": "67% opposed", "J_meV": -0.08}, {"pair": "Mn–Mn", "distance_Å": 9.09, "neighbours": 6, "spins": "67% opposed", "J_meV": -0.03}]}, "ground_state": {"method": "r²SCAN+U+rVV10", "program": "dft", "energy_above_hull_meV_per_atom": 39, "magnetic_order": "antiferromagnetic", "kind_of_order_is_decided_in_this_method": false}, "notes_on_the_results": {"notes": ["They are fitted to E = −Σ J e·e over pairs of unit vectors, so a positive J favours parallel spins. There are 2 couplings, out to 9.1 Å, which take in those of longer bonds. The fit misses the energies by 0.00 meV per spin, where those energies span 0.43 meV per spin.", "All of one atom's couplings add up to: Mn +0.22 meV. In such a sum each counts as positive where it favours this order. In the model, parallel spins lie 0.43 meV per spin above this order, with the structure held.", "Cooled in UppASD, the model ends in a spiral or canted state, 0.01 meV per spin below this order. That gain is 10.5% of the cooled state's energy. In that state the Mn–Mn pairs at 8.43 Å that are parallel in this order have a mean cosine of 0.00, and the Mn–Mn pairs at 8.43 Å that are opposed in this order have a mean cosine of −0.71.", "In a classical Monte Carlo (UppASD) the cooled state orders at 0.32 K, against 0.93 K in mean field. Since that state isn't the collinear order that was calculated, neither of its temperatures is given as a value. In two directions or three the order has next to no stiffness against a slow twist, since its couplings are weak there, or cancel. The Monte Carlo's figure then rests on what little holds the order together, and on the shape of the sample that was simulated, so it isn't given as a value. Whether and where the real crystal orders would also depend on quantum fluctuations and on the anisotropy, which is left out.", "The remaining notes are on the crystal's structure and ground state.", "The magnetic order is undecided, since the lowest states are too close to rank with confidence. The spins lie 8.4 Å or more apart and hardly couple, so they would be paramagnetic at all but the lowest temperatures.", "The ground state's band edges weren't searched for again with spin–orbit coupling, so its gap with that may be too wide."]}, "run_times": {"this_property": ["r²SCAN+U+rVV10 single point, 6 runs (30 atoms, spin-polarised): from 11 s (16 k-points) to 43 s (15 k-points) on 16 vCPUs (Intel Xeon), summing to 2.0 min.", "UppASD, classical Heisenberg Monte Carlo temperature scan with the model's ground state (2 spins and 12 couplings per cell, supercells of some thousands of spins): 27 s on 16 vCPUs (AMD EPYC).", "Together these used 39 vCPU-minutes."]}}